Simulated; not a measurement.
{"formula": "TaZnGa2", "space_group": "I-4m2", "property": "plasma frequency and Fermi velocity", "method": {"name": "r²SCAN", "program": "The DFT code and BoltzTraP2 26.3.1", "known_error": "In our tests on 28 metals, its plasma frequencies missed the measured ones by 13% in the median and were mostly too high, most of all in the magnets Fe and FeSn, at 1.7 and 2.6 times the measured."}, "notes": ["BoltzTraP2 interpolated the bands from 330 irreducible k-points. The sums over the Fermi surface are at 300 K, without spin–orbit coupling. The plasma frequency is Drude's, unscreened. All electrons are taken to have one mean free path λ, which isn't calculated. Correlations that make electrons heavier are left out."], "values": {"plasma_frequency_eV": 4.79, "rms_fermi_velocity_1e5_m_per_s": 7.23, "resistivity_times_mean_free_path_1e-16_ohm_m2": 15.9, "lowest_plasma_frequency_eV": 4.77, "highest_plasma_frequency_eV": 4.83, "resistivity_times_mean_free_path_along_best_axis_1e-16_ohm_m2": 15.6, "resistivity_times_mean_free_path_along_worst_axis_1e-16_ohm_m2": 16.0}, "structure": {"cell": {"a": 3.731, "c": 8.886}, "sites": [["Ta", "2a", 0, 0, 0], ["Zn", "2c", 0, 0.5, 0.25], ["Ga", "2b", 0, 0, 0.5], ["Ga", "2d", 0, 0.5, 0.75]], "relaxed_in": "r²SCAN", "starting_structure": "a calculated one from the Alexandria database"}, "ground_state": {"method": "r²SCAN", "program": "dft", "energy_above_hull_meV_per_atom": 40, "magnetic_order": "none"}, "notes_on_the_results": {"notes": ["The plasma frequency is 4.77 eV in the ab plane and 4.83 along c, with a root mean square of 4.79. On their own k-mesh, these sums have 0.26 states per eV and atom at the Fermi level.", "The resistivity times λ is 16.0 × 10⁻¹⁶ Ω m² in the ab plane and 15.6 along c, with a harmonic mean of 15.9."]}, "run_times": {"this_property": ["r²SCAN single point with band energies, 3 runs (4 atoms, 864 k-points): from 10 s (bands at 117 k-points) to 19 s (bands at 320 k-points) on 4 vCPUs (AMD EPYC), summing to 46 s.", "BoltzTraP2, band interpolation and Boltzmann transport, 2 runs (4 atoms, 4 bands): 9 s (117 irreducible k-points) and 9 s (330 irreducible k-points) on 4 vCPUs (AMD EPYC).", "Together these used 4.3 vCPU-minutes."]}}